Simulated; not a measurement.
{"formula": "OsSe2", "space_group": "C2/m", "property": "effective masses", "method": {"name": "r²SCAN+rVV10 without spin–orbit coupling or phonons, as the bare bands' conductivity masses, averaged over each edge's carriers at 300 K", "program": "The DFT code and BoltzTraP2 26.3.1", "known_error": "We have no test on the edges of a gap that may lie between d levels, whose masses depend strongly on the functional."}, "notes": ["The layers lie in the bc plane.", "A carrier's mass is the harmonic mean over directions.", "The distance to the next band is the least at one k-point, among the states within 0.1 eV of the edge.", "Spin–orbit coupling on its heavy atoms can change the masses markedly.", "Coordinates of k are in the reciprocal axes of the conventional cell.", "The remaining notes are on the crystal's structure and ground state.", "With spin–orbit coupling a gap in r²SCAN+rVV10 is usually too narrow, so it needn't be nearer the real one than the gap without."], "caution": "Some of these results are doubtful; see the notes after them.", "structure": {"cell": {"a": 12.427, "b": 3.634, "c": 5.712, "beta": 102.47}, "sites": [["Os", "4i", 0.2479, 0, 0.3019], ["Se", "4i", 0.1489, 0, 0.8581], ["Se", "4i", 0.3867, 0, 0.662]], "relaxed_in": "r²SCAN+rVV10", "starting_structure": "a calculated one from the Alexandria database"}, "values": {"electron_mass_mₑ": 1.1, "electron_masses_by_direction_mₑ": {"at 21° from [10−1]": 0.75, "along b": 0.79, "at 20° from [101]": 5.1}, "electron_mass_within_layers_mₑ": 0.9, "electron_density_of_states_mass_mₑ": 1.9, "effective_density_of_conduction_states_at_300_K_per_cm3": 6.5e+19, "conduction_bottom_at": "zone-boundary point k = (1, 0, 0)", "distance_to_the_next_conduction_band_eV": 0.11, "hole_mass_mₑ": 0.81, "hole_masses_by_direction_mₑ": {"along b": 0.47, "at 9° from c": 0.77, "at 9° from the normal to the bc plane": 4.0}, "hole_mass_within_layers_mₑ": 0.59, "hole_density_of_states_mass_mₑ": 2.1, "effective_density_of_valence_states_at_300_K_per_cm3": 7.8e+19, "valence_top_at": "near k = (1, 0.22, 0)", "distance_to_the_next_valence_band_eV": 0.29}, "ground_state": {"method": "r²SCAN+rVV10", "program": "dft", "energy_above_hull_meV_per_atom": 66, "magnetic_order": "none"}, "notes_on_the_results": {"notes": ["HSE06 puts the valence top near k = (0.13, 0, −0.19), so the holes' masses may differ from these.", "The remaining notes are on the crystal's structure and ground state.", "The crystal lies 66 meV per atom above another structure of this formula, a measured one (COD 9012407) in space group Pa-3.", "At its size, the gap in r²SCAN+rVV10 is typically 20 to 40% too narrow, by our tests, and can be under half the real one."]}, "run_times": {"this_property": ["r²SCAN+rVV10 single point with band energies, 2 runs (6 atoms, 200 k-points): 12 s (bands at 1 k-point) and 32 s (bands at 121 k-points) on 4 vCPUs (Intel Xeon).", "r²SCAN+rVV10 single point with band energies, 4 runs (6 atoms, 200 k-points): from 6 s (bands at 256 k-points) to 9 s (bands at 320 k-points) on 16 vCPUs (Intel Xeon), summing to 31 s.", "BoltzTraP2, band interpolation and Boltzmann transport (6 atoms, 4 bands, 641 irreducible k-points): 7 s on 4 vCPUs (AMD EPYC).", "Together these used 12 vCPU-minutes."]}}